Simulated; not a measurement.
{"formula": "CeHPo", "space_group": "P-6m2", "property": "Bader charges", "method": {"name": "r²SCAN, with Bader's analysis of the density", "program": "our DFT code", "known_error": "In our tests on over 100 crystals, our DFT code's and VASP's mean charges of an element differed by 0.01 e in the median, and by about 0.3 e at most, in perchlorates, where our DFT code's match a calculation with all the electrons."}, "notes": ["A Bader charge is not an oxidation state: in a salt it's usually smaller, and in an alloy it also counts how the atoms share the space.", "Our own script averages the atoms' charges, and gives any maximum of the density on a bond between two like atoms of a non-metal or metalloid to those atoms.", "The values leave out spin–orbit coupling.", "The remaining notes are on the crystal's structure and ground state.", "Nearly all the compounds of Po from which the hull is built are copies of like elements' compounds, so a missing competing phase is likelier than usual.", "r²SCAN leaves the 4f electron of trivalent Ce at the Fermi level, which can make an insulator a metal. A partly filled 4f shell has several states in r²SCAN, and a calculation can end in one that is up to 0.1 eV per atom above the lowest.", "Beside the open 4f shell of trivalent Ce, Eu or Yb, the gap in r²SCAN usually opens at the 4f levels, and was 4 to 8 times too narrow in our tests on five oxides.", "r²SCAN can choose the wrong magnetic order, or give one to a crystal that really has none."], "caution": "The crystal's structure or ground state is in some doubt; see the notes after the results.", "values": {"mean_charges_e": {"Ce": 1.65, "H": -0.63, "Po": -1.02}, "mean_basin_volumes_Å3": {"Ce": 21.4, "H": 9.5, "Po": 39.5}}, "structure": {"cell": {"a": 4.235, "c": 4.529}, "sites": [["Ce", "1a", 0, 0, 0], ["H", "1c", "1/3", "2/3", 0], ["Po", "1f", "2/3", "1/3", 0.5]], "relaxed_in": "r²SCAN", "starting_structure": "a guess, made by putting other elements into another crystal's structure, with its cell estimated from like compounds, by learned potentials and a fit to DFT's volumes"}, "ground_state": {"method": "r²SCAN", "program": "our DFT code", "energy_above_hull_meV_per_atom": 0, "magnetic_order": "antiferromagnetic", "kind_of_order_is_decided_in_this_method": false}, "notes_on_the_results": {"notes": ["The remaining notes are on the crystal's structure and ground state.", "Four compounds that might be among its lowest competing phases went uncalculated, so the energy above the hull may be too low.", "The magnetic order is undecided, since the states that were compared may fill their orbitals differently."]}, "run_times": {"this_property": ["Our DFT code, r²SCAN single point with Bader charges (12 atoms, 144 k-points, spin-polarised): 68 s on 16 vCPUs (Intel Xeon)."]}}